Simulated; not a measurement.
{"formula": "NbFeSi", "space_group": "Pnma", "property": "electric field gradients and quadrupole couplings", "method": {"name": "r²SCAN", "program": "dft", "known_error": "In our tests on 74 crystals, none a known magnet or with a U, 83 quadrupole couplings lay typically 10% from the measured ones, but small ones can be far off, and in four salts with nearly degenerate d orbitals Fe's Mössbauer splittings were mostly 1.6 to 3 times too large."}, "notes": ["The gradients are for atoms at rest. Vzz is the tensor's principal value of largest size. A coupling is the size of eQVzz/h, for the isotope's tabulated quadrupole moment Q (Stone, IAEA, INDC(NDS)-0833, 2021).", "The gradients are those of the magnetic state, whose order, uneven filling of the orbitals or slight distortion can give a site a gradient or an asymmetry that the structure's symmetry forbids. Where it makes a site's atoms differ, the largest is given. An NQR line leaves out the hyperfine field of that order, which would split it.", "The remaining notes are on the crystal's structure and ground state.", "r²SCAN can give a metal moments that are too large, or that the real one lacks, and can choose the wrong order."], "caution": "Some of these results are doubtful; see the notes after them.", "values": {"sites": {"Nb": {"Vzz_1e21_V_per_m2": -1.77, "asymmetry": 0.37, "Vzz_axis": "along c", "isotope": "93Nb", "quadrupole_coupling_size_MHz": 13.7, "highest_NQR_line_MHz": 2.26}, "Fe": {"Vzz_1e21_V_per_m2": 0.28, "asymmetry": 0.63}, "Si": {"Vzz_1e21_V_per_m2": 0.43, "asymmetry": 0.09}}}, "structure": {"cell": {"a": 6.33, "b": 3.517, "c": 7.475}, "sites": [["Nb", "4c", 0.0342, 0.25, 0.1677], ["Fe", "4c", 0.1355, 0.25, 0.5623], ["Si", "4c", 0.2654, 0.25, 0.8683]], "relaxed_in": "r²SCAN", "starting_structure": "a calculated one from the Materials Project"}, "ground_state": {"method": "r²SCAN", "program": "dft", "energy_above_hull_meV_per_atom": 0, "magnetic_order": "antiferromagnetic"}, "notes_on_the_results": {"notes": ["By Löwdin's projections, Nb's d orbitals hold 4.49 electrons, and dxy + dx²−y² − (dxz + dyz)/2 − dz² is +0.03, with z along the axis of Vzz. These counts move charge from anions to cations, so they compare only between sites with like neighbours, and to about 0.03 electron. A positive imbalance makes Vzz more positive, but uneven p orbitals, which aren't counted, often outweigh it.", "At Fe and Si, a coarser mesh of k-points may change the gradient by up to a quarter, or by 0.04 × 10²¹ V/m² where it is small.", "The remaining notes are on the crystal's structure and ground state.", "Learned potentials relaxed some other structures of this formula and put them higher, and DFT didn't calculate them, so one may still be lower."]}, "run_times": {"this_property": ["r²SCAN single point with electric field gradients, 2 runs (12 atoms, spin-polarised): 48 s (540 k-points) and 97 s (1,092 k-points) on 16 vCPUs (AMD EPYC).", "r²SCAN single point (12 atoms, 540 k-points, spin-polarised): 58 s on 16 vCPUs (AMD EPYC).", "Together these used 54 vCPU-minutes."]}}